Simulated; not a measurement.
{"formula": "Ba2PtAu6Bi", "space_group": "C2/m", "property": "relaxed structure and formation energy", "method": {"name": "r²SCAN", "program": "dft", "known_error": "On alloys and other crystals with few anions or none in our tests, it missed measured formation enthalpies by 0.05 eV per atom and volumes by 1.5% on average. Its competing phases and elements may have used any of our builds. Put on one zero, their energies agreed within 0.13 meV per atom in nine of ten, but about one magnetic run in fifty ended in another state."}, "notes": ["A learned potential took the relaxation's first steps, and DFT finished it. No distortion of lower symmetry was looked for, except any that an order of spins or orbitals brings, so the crystal may be unstable against one.", "The values with spin–orbit coupling rest on a further run, with no atom moved. All the others leave it out. In our tests on four compounds of Pb, formation energies lay 0.12 eV per atom below measured enthalpies on average without the coupling, and 0.03 below with it.", "The hull is built from a list of measured and predicted phases of these elements, in the same method. Most of those were relaxed by a learned potential and then loosely by DFT, which in a few left the potential's cell as it was.", "In our tests the cohesive energies of 22 transition metals missed by 0.4 eV per atom on average, and a compound carries its elements' errors in proportion.", "Without spin–orbit coupling, which lowers free atoms of Tl, Pb, Bi and Po, the cohesive energy is too high.", "The states at the Fermi level are averaged over about 0.1 eV.", "A label such as Au1 counts that element's sites, in the structure's order.", "The formation energy is relative to bcc Ba, fcc Pt, fcc Au and rhombohedral Bi.", "Our list of phases has no other structure of this formula, so none was compared."], "structure": {"cell": {"a": 13.58, "b": 5.562, "c": 9.724, "beta": 134.18}, "sites": [["Ba", "4i", 0.2651, 0, 0.7307], ["Pt", "2a", 0, 0, 0], ["Au", "4i", 0.2441, 0, 0.0882], ["Au", "8j", 0.0077, 0.2484, 0.7683], ["Bi", "2d", 0, 0.5, 0.5]], "relaxed_in": "r²SCAN", "before_relaxation": {"source": "a calculated one from the Alexandria database", "space_group": "C2/m", "cell": {"a": 13.675, "b": 5.65, "c": 9.831, "beta": 134.05}, "sites": [["Ba", "4i", 0.2667, 0, 0.7341], ["Pt", "2a", 0, 0, 0], ["Au", "4i", 0.2444, 0, 0.0894], ["Au", "8j", 0.0081, 0.2479, 0.7681], ["Bi", "2d", 0, 0.5, 0.5]]}}, "values": {"formation_energy_eV_per_atom": -0.493, "energy_above_hull_meV_per_atom": 107, "cohesive_energy_eV_per_atom": 3.75, "band_gap_eV": 0.0, "states_at_fermi_level_per_eV_per_atom": 0.33, "unenhanced_sommerfeld_coefficient_mJ_per_K2_per_mol_of_atoms": 0.78, "density_g_per_cm3": 11.73, "volume_Å3_per_atom": 26.34, "magnetic_order": "none", "formation_energy_with_spin_orbit_eV_per_atom": -0.471, "band_gap_with_spin_orbit_eV": 0.0, "states_at_fermi_level_with_spin_orbit_per_eV_per_atom": 0.37, "dimensions_of_bonding": 3, "is_polar": false, "nearest_neighbours_Å": {"Pt–Au": 2.71, "Au–Bi": 2.9, "Ba–Au": 3.34}, "neighbours": {"Ba": "9 Au at 3.34 to 3.78 Å, 2 Pt at 3.62 Å and 2 Bi at 3.80 Å", "Pt": "6 Au (4 at 2.71 and 2 at 2.79 Å) and 4 Ba at 3.62 Å", "Au1": "1 Pt at 2.79 Å, 6 Au (2 at 2.82, 2 at 2.95 and 2 at 3.33 Å), 1 Bi at 2.95 Å and 3 Ba (2 at 3.34 and 1 at 3.68 Å)", "Au2": "1 Pt at 2.71 Å, 4 Au at 2.76 to 2.95 Å, 1 Bi at 2.90 Å and 3 Ba (1 at 3.36, 1 at 3.76 and 1 at 3.78 Å)", "Bi": "6 Au (4 at 2.90 and 2 at 2.95 Å) and 4 Ba at 3.80 Å"}, "lowest_mixture_of_other_formulas": [{"formula": "BaAu5", "space_group": "P6/mmm", "share_of_atoms": 0.528, "formation_energy_eV_per_atom": -0.486, "structure_is_from": "the Materials Project"}, {"formula": "BaAuBi", "space_group": "P6_3/mmc", "share_of_atoms": 0.24, "formation_energy_eV_per_atom": -0.934}, {"formula": "Ba2Pt5Au5", "space_group": "Pmmm", "share_of_atoms": 0.192, "formation_energy_eV_per_atom": -0.563, "structure_is_from": "Alexandria"}, {"formula": "PtBi", "space_group": "P6_3/mmc", "share_of_atoms": 0.04, "formation_energy_eV_per_atom": -0.277, "structure_is_from": "the Materials Project"}], "energy_above_that_mixture_meV_per_atom": 107}, "notes_on_the_results": {"notes": ["No lower state came from starting with parallel spins."]}, "run_times": {"relaxation_and_ground_state": ["The learned potential PET-MAD, first guess at the structure, which DFT may not use (10 atoms): 11 s on 4 vCPUs (AMD EPYC).", "r²SCAN single point, 2 runs (10 atoms): 16 s (144 k-points, light settings) and 19 s (32 k-points, spin-polarised) on 4 vCPUs (Intel Xeon).", "r²SCAN single point, 3 runs (10 atoms): from 13 s (144 k-points, spin-polarised, light settings) to 27 s (375 k-points) on 16 vCPUs (Intel Xeon), summing to 56 s.", "r²SCAN relaxation (10 atoms, 160 k-points, 5 steps): 21 s on 16 vCPUs (Intel Xeon).", "r²SCAN single point with band energies (10 atoms, 160 k-points, bands at 258 k-points): 21 s on 16 vCPUs (Intel Xeon).", "r²SCAN single point with density of states (10 atoms, 81 k-points, 648-point k-mesh for the density of states): 16 s on 16 vCPUs (Intel Xeon).", "r²SCAN+SOC single point with density of states (10 atoms, 81 k-points, 648-point k-mesh for the density of states): 49 s on 16 vCPUs (Intel Xeon).", "Together these used 47 vCPU-minutes."]}}